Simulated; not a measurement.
{"series": "Ga adatoms on metals' close-packed faces", "what_changes": "the substrate's metal", "about": "These values are gathered from the members' own records, and the series may have further members that aren't given here. A pair of members is compared in the methods that have both. The methods disagree on it if two put it in opposite orders, each by more than any stated margin, and it's otherwise too close to tell if one is within that margin. Signs are counted likewise. A percentage is null where the mean size is within the margin. Agreement between methods doesn't show that they're right.", "quantities": [{"quantity": "barrier for hopping, in the easiest direction, in eV", "methods_and_checks": ["Plane-wave PAW in the DFT code. Sites and paths were searched on a learned potential that was corrected to each member's first method, and were converged in every semilocal one, while any hybrid's values are single points. A barrier for hopping is the highest saddle on the lowest route that was found from the adatom's lowest site to a copy of it, less that site's energy. On flat faces, mostly of metals, r²SCAN+rVV10's barriers have a median error of 26% against 87 measurements, which misses our mark of 20%."], "members": [{"member": "Mg(0001)", "r²SCAN+rVV10": 0.023, "PBEsol": 0.006, "RPBE": 0.007}, {"member": "Al(111)", "r²SCAN+rVV10": 0.058, "PBEsol": 0.047, "RPBE": 0.044}, {"member": "Ti(0001)", "note": "Its own record lists a doubt.", "PBEsol": 0.085, "r²SCAN+rVV10": 0.061, "RPBE": 0.117}, {"member": "Co(0001)", "RPBE": 0.041, "r²SCAN+rVV10": 0.149}, {"member": "fcc Co(111)", "RPBE": 0.043, "r²SCAN+rVV10": 0.153}, {"member": "Ni(111)", "RPBE": 0.056, "r²SCAN+rVV10": 0.077}, {"member": "Cu(111)", "r²SCAN+rVV10": 0.054, "PBEsol": 0.053, "RPBE": 0.038}, {"member": "Zn(0001)", "r²SCAN+rVV10": 0.02, "PBEsol": 0.016, "RPBE": 0.02}, {"member": "Zr(0001)", "note": "Its own record lists a doubt.", "PBEsol": 0.122, "r²SCAN+rVV10": 0.191, "RPBE": 0.145}, {"member": "Ru(0001)", "note": "Its own record lists a doubt.", "r²SCAN+rVV10": 0.169, "PBEsol": 0.153, "RPBE": 0.124}, {"member": "Pd(111)", "note": "Its own record lists a doubt.", "PBEsol": 0.168, "r²SCAN+rVV10": 0.177, "RPBE": 0.145}, {"member": "Ag(111)", "r²SCAN+rVV10": 0.052, "PBEsol": 0.063, "RPBE": 0.029}, {"member": "Hf(0001)", "note": "Its own record lists a doubt.", "PBEsol": 0.252, "r²SCAN+rVV10": 0.279, "RPBE": 0.222}, {"member": "Re(0001)", "r²SCAN+rVV10": 0.222, "PBEsol": 0.191, "RPBE": 0.166}, {"member": "Os(0001)", "r²SCAN+rVV10": 0.215, "PBEsol": 0.189, "RPBE": 0.152}, {"member": "Ir(111)", "r²SCAN+rVV10": 0.151, "PBEsol": 0.144, "RPBE": 0.093}, {"member": "Pt(111)", "note": "Its own record lists a doubt.", "r²SCAN+rVV10": 0.185, "PBEsol": 0.172, "RPBE": 0.134}, {"member": "Au(111)", "note": "Its own record lists a doubt.", "r²SCAN+rVV10": 0.09, "PBEsol": 0.098, "RPBE": 0.053}], "agreement": {"margin": 0.02, "RPBE against r²SCAN+rVV10": {"on_each_member's_sign": {"agree": 16, "disagree": 0, "too_close_to_tell": 2}, "on_each_pair's_order": {"agree": 107, "disagree": 4, "too_close_to_tell": 42}, "mean_difference": -0.0387, "mean_absolute_difference_as_percent_of_the_mean_size": 34.8, "mean_absolute_difference_in_changes_between_members_as_percent_of_their_mean_size": 46.6}, "PBEsol against r²SCAN+rVV10": {"on_each_member's_sign": {"agree": 13, "disagree": 0, "too_close_to_tell": 2}, "on_each_pair's_order": {"agree": 86, "disagree": 2, "too_close_to_tell": 17}, "mean_difference": -0.0125, "mean_absolute_difference_as_percent_of_the_mean_size": 14.1, "mean_absolute_difference_in_changes_between_members_as_percent_of_their_mean_size": 24.5}}}, {"quantity": "barrier for exchange with a surface atom, in eV", "methods_and_checks": ["Plane-wave PAW in the DFT code. Sites and paths were searched on a learned potential that was corrected to each member's first method, and were converged in every semilocal one, while any hybrid's values are single points. In an exchange the adatom takes a surface atom's place, and that atom becomes the adatom. On flat faces, mostly of metals, r²SCAN+rVV10's barriers have a median error of 26% against 87 measurements, which misses our mark of 20%."], "members": [{"member": "Mg(0001)", "r²SCAN+rVV10": 0.526, "PBEsol": 0.46, "RPBE": 0.543}, {"member": "Au(111)", "note": "Its own record lists a doubt.", "r²SCAN+rVV10": 0.393, "PBEsol": 0.522, "RPBE": 0.231}], "agreement": {"margin": 0.02, "all methods": {"on_each_member's_sign": {"agree": 2, "disagree": 0}, "on_each_pair's_order": {"agree": 0, "disagree": 1}}, "PBEsol against r²SCAN+rVV10": {"on_each_member's_sign": {"agree": 2, "disagree": 0}, "on_each_pair's_order": {"agree": 0, "disagree": 1}, "mean_difference": 0.0315, "mean_absolute_difference_as_percent_of_the_mean_size": 21.2, "mean_absolute_difference_in_changes_between_members_as_percent_of_their_mean_size": 146.6}, "RPBE against r²SCAN+rVV10": {"on_each_member's_sign": {"agree": 2, "disagree": 0}, "on_each_pair's_order": {"agree": 1, "disagree": 0}, "mean_difference": -0.0725, "mean_absolute_difference_as_percent_of_the_mean_size": 19.5, "mean_absolute_difference_in_changes_between_members_as_percent_of_their_mean_size": 134.6}}}, {"quantity": "adsorption energy, in eV", "methods_and_checks": ["Plane-wave PAW in the DFT code. Sites and paths were searched on a learned potential that was corrected to each member's first method, and were converged in every semilocal one, while any hybrid's values are single points. An adsorption energy is from the clean slab and the free atom, and is negative where the atom binds. Against 26 measured adsorption energies of metal atoms, nearly all on metals, r²SCAN+rVV10's median error is 26% (0.53 eV; always guessing the measured median gives 15%), and it binds too strongly in 21. That misses our mark of 10%."], "members": [{"member": "Mg(0001)", "r²SCAN+rVV10": -2.079, "PBEsol": -2.208, "RPBE": -1.72}, {"member": "Al(111)", "r²SCAN+rVV10": -2.68, "PBEsol": -2.796, "RPBE": -2.179}, {"member": "Ti(0001)", "note": "Its own record lists a doubt.", "PBEsol": -3.661, "r²SCAN+rVV10": -3.408, "RPBE": -2.895}, {"member": "Co(0001)", "RPBE": -2.646, "r²SCAN+rVV10": -3.453}, {"member": "fcc Co(111)", "RPBE": -2.673, "r²SCAN+rVV10": -3.578}, {"member": "Ni(111)", "RPBE": -2.963, "r²SCAN+rVV10": -3.69}, {"member": "Cu(111)", "r²SCAN+rVV10": -3.016, "PBEsol": -3.064, "RPBE": -2.291}, {"member": "Zn(0001)", "r²SCAN+rVV10": -2.001, "PBEsol": -2.102, "RPBE": -1.471}, {"member": "Zr(0001)", "note": "Its own record lists a doubt.", "PBEsol": -3.526, "r²SCAN+rVV10": -3.502, "RPBE": -2.774}, {"member": "Ru(0001)", "note": "Its own record lists a doubt.", "r²SCAN+rVV10": -3.937, "PBEsol": -3.949, "RPBE": -3.1}, {"member": "Pd(111)", "note": "Its own record lists a doubt.", "PBEsol": -4.478, "r²SCAN+rVV10": -4.371, "RPBE": -3.539}, {"member": "Ag(111)", "r²SCAN+rVV10": -2.402, "PBEsol": -2.602, "RPBE": -1.75}, {"member": "Hf(0001)", "note": "Its own record lists a doubt.", "PBEsol": -3.578, "r²SCAN+rVV10": -3.631, "RPBE": -2.853}, {"member": "Re(0001)", "r²SCAN+rVV10": -3.759, "PBEsol": -3.748, "RPBE": -2.922}, {"member": "Os(0001)", "r²SCAN+rVV10": -3.907, "PBEsol": -3.905, "RPBE": -3.064}, {"member": "Ir(111)", "r²SCAN+rVV10": -4.014, "PBEsol": -3.989, "RPBE": -3.152}, {"member": "Pt(111)", "note": "Its own record lists a doubt.", "r²SCAN+rVV10": -4.475, "PBEsol": -4.41, "RPBE": -3.585}, {"member": "Au(111)", "note": "Its own record lists a doubt.", "r²SCAN+rVV10": -3.037, "PBEsol": -3.165, "RPBE": -2.34}], "agreement": {"margin": 0.02, "all methods": {"on_each_member's_sign": {"agree": 18, "disagree": 0}, "on_each_pair's_order": {"agree": 146, "disagree": 7}}, "RPBE against r²SCAN+rVV10": {"on_each_member's_sign": {"agree": 18, "disagree": 0}, "on_each_pair's_order": {"agree": 147, "disagree": 6}, "mean_difference": 0.724, "mean_absolute_difference_as_percent_of_the_mean_size": 21.4, "mean_absolute_difference_in_changes_between_members_as_percent_of_their_mean_size": 21.0}, "PBEsol against r²SCAN+rVV10": {"on_each_member's_sign": {"agree": 15, "disagree": 0}, "on_each_pair's_order": {"agree": 102, "disagree": 3}, "mean_difference": -0.0641, "mean_absolute_difference_as_percent_of_the_mean_size": 2.5, "mean_absolute_difference_in_changes_between_members_as_percent_of_their_mean_size": 11.7}}}]}